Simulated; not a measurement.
{"formula": "Sc3Au4Zn2In2", "space_group": "P-3m1", "property": "relaxed structure and formation energy", "method": {"name": "r²SCAN", "program": "our DFT code", "known_error": "On alloys and other crystals with few anions or none in our tests, it missed measured formation enthalpies by 0.05 eV per atom and volumes by 1.5% on average. Its competing phases and elements may have used any of our builds. Put on one zero, their energies agreed within 0.13 meV per atom in nine of ten, but about one magnetic run in fifty ended in another state."}, "notes": ["A learned potential took the relaxation's first steps, and DFT finished it. No distortion of lower symmetry was looked for, except any that an order of spins or orbitals brings, so the crystal may be unstable against one.", "The values with spin–orbit coupling rest on a further run, with no atom moved. All the others leave it out. In our tests on six compounds, our DFT code and VASP differed by 0.01 eV per atom on average in the coupling's effect on the formation energy.", "The hull is built from a list of measured and predicted phases of these elements, in the same method. Most of those were relaxed by a learned potential and then loosely by DFT, which in a few left the potential's cell as it was.", "In our tests the cohesive energies of 22 transition metals missed by 0.4 eV per atom on average, and a compound carries its elements' errors in proportion.", "The states at the Fermi level are averaged over about 0.1 eV.", "A label such as Sc1 counts that element's sites, in the structure's order.", "Our list of phases has no other structure of this formula, so none was compared."], "values": {"formation_energy_eV_per_atom": -0.606, "energy_above_hull_meV_per_atom": 52, "cohesive_energy_eV_per_atom": 3.65, "band_gap_eV": 0.0, "states_at_fermi_level_per_eV_per_atom": 0.52, "unenhanced_sommerfeld_coefficient_mJ_per_K2_per_mol_of_atoms": 1.22, "density_g_per_cm3": 9.74, "volume_Å3_per_atom": 19.88, "magnetic_order": "none", "formation_energy_with_spin_orbit_eV_per_atom": -0.634, "band_gap_with_spin_orbit_eV": 0.0, "states_at_fermi_level_with_spin_orbit_per_eV_per_atom": 0.53, "dimensions_of_bonding": 3, "is_polar": false, "nearest_neighbours_Å": {"Au–Zn": 2.59, "Au–In": 2.78, "Sc–Au": 2.87}, "neighbours": {"Sc1": "6 Au at 2.97 Å, 6 Zn at 3.06 Å and 2 Sc at 3.13 Å", "Sc2": "6 Au (3 at 2.87 and 3 at 3.07 Å), 3 Zn at 2.98 Å, 1 Sc at 3.13 Å and 3 In at 3.44 Å", "Au1": "4 Zn (3 at 2.59 and 1 at 3.11 Å) and 6 Sc (3 at 2.97 and 3 at 3.07 Å)", "Au2": "1 Zn at 2.74 Å, 4 In (3 at 2.78 and 1 at 2.85 Å) and 3 Sc at 2.87 Å", "Zn": "5 Au (3 at 2.59, 1 at 2.74 and 1 at 3.11 Å) and 6 Sc (3 at 2.98 and 3 at 3.06 Å)", "In": "4 Au (3 at 2.78 and 1 at 2.85 Å), 3 In at 3.16 Å and 3 Sc at 3.44 Å"}, "shortest_distances_of_other_pairs_Å": {"Au–Au": 3.89}, "lowest_mixture_of_other_formulas": [{"formula": "ScAuIn", "space_group": "P-62c", "share_of_atoms": 0.46, "formation_energy_eV_per_atom": -0.748, "structure_is_by_analogy": true}, {"formula": "ScAu2", "space_group": "I4/mmm", "share_of_atoms": 0.294, "formation_energy_eV_per_atom": -0.874, "structure_is_from": "the Materials Project"}, {"formula": "Sc2Zn17", "space_group": "R-3m", "share_of_atoms": 0.203, "formation_energy_eV_per_atom": -0.212, "structure_is_by_analogy": true}, {"formula": "AuIn2", "space_group": "Fm-3m", "share_of_atoms": 0.043, "formation_energy_eV_per_atom": -0.312, "structure_is_from": "the Materials Project"}], "energy_above_that_mixture_meV_per_atom": 52}, "structure": {"cell": {"a": 4.47, "c": 12.635}, "sites": [["Sc", "1a", 0, 0, 0], ["Sc", "2c", 0, 0, 0.2475], ["Au", "2d", "1/3", "2/3", 0.1162], ["Au", "2d", "1/3", "2/3", 0.6538], ["Zn", "2d", "1/3", "2/3", 0.8705], ["In", "2d", "1/3", "2/3", 0.4279]], "relaxed_in": "r²SCAN", "before_relaxation": {"source": "a calculated one from the Alexandria database", "space_group": "P-3m1", "cell": {"a": 4.51, "c": 12.768}, "sites": [["Sc", "1a", 0, 0, 0], ["Sc", "2c", 0, 0, 0.2472], ["Au", "2d", "1/3", "2/3", 0.1168], ["Au", "2d", "1/3", "2/3", 0.6551], ["Zn", "2d", "1/3", "2/3", 0.8721], ["In", "2d", "1/3", "2/3", 0.4268]]}}, "notes_on_the_results": {"notes": ["The formation energy is relative to hcp Sc (ferromagnetic in r²SCAN, unlike the real metal; the moments lower that metal by about 40 meV per Sc atom), fcc Au, hcp Zn and tetragonal In.", "No lower state came from starting with parallel or opposed spins."]}, "run_times": {"relaxation_and_ground_state": ["The learned potential PET-MAD, first guess at the structure, which DFT may not use (11 atoms): 12 s on 4 vCPUs (AMD EPYC).", "Our DFT code, r²SCAN single point, 9 runs (11 atoms): from 16 s (192 k-points, light settings) to 42 s (192 k-points, spin-polarised, light settings) on 4 vCPUs (Intel Xeon), summing to 4.0 min.", "Our DFT code, r²SCAN single point, 3 runs (22 atoms, 128 k-points, spin-polarised, light settings): 22 to 50 s each on 16 vCPUs (Intel Xeon), summing to 1.8 min.", "Our DFT code, r²SCAN relaxation (11 atoms, 225 k-points, 5 steps): 10 s on 16 vCPUs (Intel Xeon).", "Our DFT code, r²SCAN single point with band energies (11 atoms, 243 k-points, bands at 139 k-points): 14 s on 16 vCPUs (Intel Xeon).", "Our DFT code, r²SCAN single point with density of states (11 atoms, 144 k-points, 1,152-point k-mesh for the density of states): 12 s on 16 vCPUs (Intel Xeon).", "Our DFT code, r²SCAN+SOC single point with density of states (11 atoms, 144 k-points, 1,152-point k-mesh for the density of states): 39 s on 16 vCPUs (Intel Xeon).", "Together these used 66 vCPU-minutes."]}}